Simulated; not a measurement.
{"material": "amorphous Si₃N₄", "defect": "Zr in place of Si", "method": "These results are calculated by density functional theory, in the hybrid HSE06 unless a key names another functional. The film is modelled by 6 periodic cells, with no surface, which were chosen from 32 for a low energy, a wide gap and few dangling bonds. First learned NEP potentials quenched them from the melt at about 20 K/ps and a chosen density, with springs against gas molecules, and the learned PET-MAD-S 1.6 annealed those. r²SCAN then aged each by keeping whichever of over 100 local disturbances lowered it, and r²SCAN+rVV10 relaxed it to zero stress. Plain r²SCAN then relaxed its atoms once more. Each site is a random Si atom of a cell. The film only relaxes about the defect, and isn't melted or annealed with it, so an impurity that was there during growth may be bonded otherwise. Our plane-wave PAW DFT code relaxed each charge at fixed volume and spin, first in r²SCAN (500 eV) from distorted starts and from the neighbouring charges' structures, and then in HSE06 (450 eV) from the best of those, at Γ. Spin–orbit coupling and zero-point motion are left out. Charged cells have Kumagai and Oba's correction, and vertical levels that of Gake et al., both in our own code, with the film's dielectric constants from perturbation theory in r²SCAN, at Γ in one to three of its cells.", "known_error": "In our tests, mostly on vacancies, H and main-group guests in oxides and nitrides, a site's thermodynamic level in HSE06 moved by 0.05 eV in VASP at the same structures (root mean square), by 0.2 in a cell four times as large, and by 0.2 with 60% more starts, which moved a mean of six sites by 0.1. Most hardly moved, and a few by 1 eV or more. Those starts moved HSE06's vertical levels by 0.4 eV, and formation energies in both HSE06 and r²SCAN by 0.2, apart from two sites in Si₃N₄. Where we compared them, HSE06's gaps of such cells lay from about 1.5 eV under measured ones (SiO₂ and AlN) to about 1 over (Nb₂O₅), so whether a level near an edge is in a real film's gap isn't settled.", "check_against_measurements": "We found no measured level of an identified defect in an amorphous nitride. In HSE06, eleven vertical levels in amorphous oxides were 0.9 eV from measured absorption, photoemission and detrapping energies (root mean square), which misses our bar of 0.6, though an absorption also has the attraction that these leave out. The error in a change was 1.2 eV, against 2.1 for predicting none. HSE06's thermodynamic levels in two silicate glasses failed against redox potentials in melts: under 80% of pairs were in order, and changes were worse than predicting none. A melt compensates each charge and these cells don't, and the errors follow the defect's charge, by about 1 eV for each unit.", "definitions": "A level is the Fermi level at which two relaxed charges are equal in energy, whatever barrier lies between them. A vertical level keeps the atoms of its first charge, and has no attraction between electron and hole. Each method's edges are its own highest filled and lowest empty levels of the same cell with nothing added. They can be tail states, and they and the film's own traps can lie on the miscoordinated atoms that a fast quench leaves. U is the level at which a charge gains an electron less that at which it loses one. It is given only at sites where every carrier is on or beside the defect, and the spin on the Zr changes in both steps with no bond between anions made or broken, so its mean needn't be the difference of the mean levels. A carrier counts as spread if under about half of it lies in a sphere of 15 atoms' volume. So small a cell can't hold a shallow, hydrogen-like state. A state with no unpaired electron is spin-restricted. Each method has its own state of each charge, which is the lowest that it found, except that one with a spread carrier has to be 0.7 eV lower to count, and one with a carrier trapped elsewhere 0.5 eV. Charges that weren't tried can be lower, as the film itself can trap further carriers. A bond is any contact within 0.45 Å of the covalent radii's sum that no third atom bridges at over 80°. Formation energies have the Fermi level at the method's own valence edge, and exchange atoms with ω-Zr and Si. They leave out what the glass itself gained, where undoing the defect shows a gain. If the Zr held all the change, its formal valence would be the charge plus 4. An atom's spin or share is that in its Voronoi cell.", "charges_tried": ["+1", "0", "−1"], "site": "5 of 6", "place_angstrom": [5.72, 8.21, 8.82], "bonds_of_the_Si_that_was_there_in_r2scan": "N at 1.70, N at 1.71, N at 1.73, N at 1.74 Å", "the_host_cells_atoms_by_number_of_bonds_in_r2scan": {"N": {"3": 62, "4": 2}, "Si": {"4": 46, "5": 2}}, "structure_before_relaxing_made_from_the_r2scan_host": {"lattice_angstrom": [[10.525, -0.231, 0.111], [-0.231, 10.888, -0.115], [0.111, -0.115, 10.634]], "positions_angstrom": {"N1": [6.14, 2.13, 5.63], "N2": [4.15, 8.65, 9.41], "N3": [0.0, 9.87, 6.11], "N4": [9.1, 1.1, 1.69], "N5": [2.66, 4.14, 2.03], "N6": [0.7, 3.73, 5.88], "N7": [0.6, 5.98, 2.21], "N8": [2.1, 9.37, 7.78], "N9": [10.3, 8.04, 4.06], "N10": [5.44, 8.87, 4.57], "N11": [0.12, 5.37, 7.87], "N12": [2.52, 6.54, 8.42], "N13": [10.25, 6.74, 10.46], "N14": [2.95, 8.1, 3.12], "N15": [2.86, 10.4, 5.28], "N16": [4.92, 2.4, 8.09], "N17": [0.61, 7.28, 6.35], "N18": [9.26, -0.08, 9.71], "N19": [9.66, 2.34, 9.97], "N20": [4.09, 3.38, 10.2], "N21": [3.01, 10.22, 1.38], "N22": [3.93, 6.18, 0.25], "N23": [1.98, 7.76, 0.43], "N24": [7.97, 9.68, 3.12], "N25": [8.22, 8.2, 5.68], "N26": [0.35, 0.19, 3.72], "N27": [6.12, 10.61, 1.55], "N28": [1.26, 1.12, 6.49], "N29": [5.15, 4.62, 6.05], "N30": [10.47, 2.83, 3.38], "N31": [7.03, 5.16, 3.85], "N32": [1.1, 1.26, 0.99], "N33": [8.49, 5.02, 9.68], "N34": [3.44, 2.35, 5.84], "N35": [2.41, 1.85, 3.49], "N36": [1.78, 5.57, 4.56], "N37": [8.13, 8.81, 0.47], "N38": [6.83, 9.54, 8.66], "N39": [6.42, 5.4, 0.99], "N40": [5.69, 7.95, 1.97], "N41": [5.95, 7.3, 7.39], "N42": [8.55, 3.98, 1.61], "N43": [3.24, 7.78, 5.89], "N44": [8.38, 3.35, 5.62], "N45": [6.32, 7.19, 10.03], "N46": [8.67, 6.76, 2.26], "N47": [4.72, 10.14, 7.23], "N48": [7.15, 2.58, 10.06], "N49": [4.84, 0.74, 3.73], "N50": [4.03, 1.66, 1.36], "N51": [7.44, 1.88, 3.26], "N52": [3.21, 0.65, 9.47], "N53": [7.64, 5.71, 6.67], "N54": [7.04, 10.66, 5.75], "N55": [5.97, 4.81, 8.76], "N56": [2.23, 3.36, 8.13], "N57": [9.67, 5.49, 4.77], "N58": [7.55, 1.21, 7.78], "N59": [4.93, 3.42, 3.47], "N60": [4.44, 6.27, 3.86], "N61": [1.66, 4.91, 10.36], "N62": [8.75, 7.65, 8.43], "N63": [0.15, 9.09, 1.59], "N64": [9.34, 1.27, 5.51], "Si65": [6.0, 5.54, 7.22], "Si66": [1.6, 10.38, 6.49], "Si67": [8.34, 9.19, 9.41], "Si68": [9.95, 9.41, 3.14], "Si69": [3.11, 4.68, 0.42], "Si70": [2.07, 8.8, 1.75], "Si71": [3.39, 1.04, 4.69], "Si72": [2.76, 0.76, 0.57], "Si73": [5.68, 3.25, 9.38], "Si74": [6.94, 5.61, 9.91], "Si75": [6.44, 10.62, 7.35], "Si76": [1.4, 4.75, 3.05], "Si77": [4.68, 0.23, 2.08], "Si78": [8.56, 3.54, 10.53], "Si79": [7.62, 5.35, 2.2], "Si80": [7.73, 0.42, 2.46], "Si81": [8.31, 1.43, 9.26], "Si82": [0.03, 0.45, 5.46], "Si83": [3.52, 10.02, 8.53], "Si84": [10.05, 1.04, 0.24], "Si85": [0.92, 6.4, 0.55], "Si86": [4.72, 7.88, 3.34], "Si87": [3.43, 2.38, 8.95], "Si88": [5.4, 6.75, 0.8], "Si89": [5.9, 2.08, 3.99], "Si90": [7.67, 7.37, 7.05], "Si91": [4.92, 2.91, 6.47], "Si92": [7.75, 1.63, 6.09], "Si93": [7.14, 9.31, 4.81], "Si94": [3.21, 7.25, 9.87], "Si95": [9.61, 6.15, 8.97], "Si96": [9.91, 2.84, 5.18], "Si97": [3.59, 2.8, 2.58], "Si98": [9.41, 7.81, 1.01], "Si99": [4.15, 9.3, 5.74], "Si100": [8.1, 4.95, 5.23], "Si101": [0.47, 5.53, 5.91], "Si102": [5.34, 4.91, 4.3], "Si103": [8.87, 2.61, 2.54], "Si104": [2.08, 7.7, 7.17], "Si105": [0.91, 1.52, 2.78], "Si106": [9.96, 6.51, 3.39], "Si107": [2.89, 6.87, 4.43], "Si108": [6.92, 9.07, 1.65], "Si109": [1.61, 4.97, 8.63], "Si110": [10.02, 8.13, 5.72], "Si111": [1.89, 2.71, 6.55], "Zr112": [5.72, 8.21, 8.82]}}, "gap_in_hse06_ev": 4.1, "gap_in_r2scan_ev": 3.12, "levels": [{"charges": "+1/0", "above_valence_edge_in_hse06_ev": 0.32, "below_conduction_edge_in_hse06_ev": 3.79, "above_valence_edge_in_r2scan_ev": -0.12, "notes_on_hse06": ["Here a carrier lies mainly on the film's atoms beyond the defect's first neighbours at charge +1, in a trap that the film has anyway or that the defect made."]}, {"charges": "0/−1", "above_valence_edge_in_hse06_ev": 2.64, "below_conduction_edge_in_hse06_ev": 1.46, "above_valence_edge_in_r2scan_ev": 1.93, "notes_on_hse06": ["Here a carrier lies mainly on the film's atoms beyond the defect's first neighbours at charge −1, in a trap that the film has anyway or that the defect made."]}], "vertical_levels": [{"from_charge": "0", "to_charge": "−1", "above_valence_edge_in_hse06_ev": 4.05, "below_conduction_edge_in_hse06_ev": 0.06}], "states_in_hse06": [{"charge": "+1", "unpaired_electrons": 1, "carriers": "some trapped elsewhere in the film", "lowest_of_the_charges_tried_at_fermi_levels": "below 0.32 eV", "formation_energy_in_r2scan_ev": 1.26, "correction_included_in_hse06_ev": 0.4, "bonds_of_the_added_Zr": "N at 1.95, N at 2.02, N at 2.03, N at 2.11, N at 2.31 Å", "atoms_with_most_spin": [{"atom": "N54", "spin": 0.66, "from_the_added_atom_angstrom": 4.0, "bonds": "Si at 1.73, Si at 1.74, Si at 2.00 Å"}, {"atom": "N1", "spin": 0.15, "from_the_added_atom_angstrom": 5.5, "bonds": "Si at 1.70, Si at 1.70, Si at 1.74 Å"}], "unpaired_electrons_tried_in_either_method": [1], "starts": {"HSE06": 3, "r²SCAN": 22}, "largest_force_ev_per_angstrom": 0.021, "relaxed_positions_of_atoms_that_moved_over_0.15_angstrom": {"N1": [6.12, 1.96, 5.61], "N2": [3.82, 8.77, 9.61], "N18": [9.39, -0.02, 9.62], "N23": [1.94, 7.65, 0.62], "N24": [8.1, 9.74, 3.3], "N27": [6.06, 10.44, 1.41], "N29": [5.29, 4.51, 6.04], "N38": [7.0, 9.69, 8.61], "N41": [6.01, 7.14, 7.12], "N44": [8.34, 3.31, 5.45], "N45": [6.32, 7.35, 10.32], "N47": [4.73, 10.06, 7.37], "N51": [7.39, 1.67, 3.18], "N53": [7.82, 5.59, 6.74], "Si65": [6.14, 5.43, 7.2], "Si67": [8.48, 9.26, 9.34], "Si80": [7.74, 0.17, 2.38], "Si83": [3.34, 10.07, 8.63], "Si88": [5.26, 6.62, 0.95], "Si94": [3.06, 7.28, 9.96], "Si103": [8.79, 2.47, 2.51], "Si108": [6.57, 8.81, 0.94], "Zr112": [5.53, 8.3, 8.62]}}, {"charge": "0", "unpaired_electrons": 0, "lowest_of_the_charges_tried_at_fermi_levels": "above 0.32 eV and below 2.64 eV", "formation_energy_in_r2scan_ev": 1.14, "bonds_of_the_added_Zr": "N at 1.95, N at 2.01, N at 2.04, N at 2.11, N at 2.28 Å", "unpaired_electrons_tried_in_either_method": [0], "starts": {"HSE06": 1, "r²SCAN": 10}, "largest_force_ev_per_angstrom": 0.012, "relaxed_positions_of_atoms_that_moved_over_0.15_angstrom": {"N2": [3.82, 8.77, 9.61], "N18": [9.39, -0.01, 9.63], "N23": [1.94, 7.66, 0.62], "N24": [8.12, 9.75, 3.31], "N27": [6.08, 10.45, 1.42], "N38": [7.01, 9.69, 8.62], "N41": [6.03, 7.15, 7.12], "N44": [8.35, 3.3, 5.42], "N45": [6.32, 7.36, 10.33], "N47": [4.75, 10.05, 7.37], "N51": [7.39, 1.68, 3.19], "N53": [7.81, 5.57, 6.75], "Si65": [6.13, 5.44, 7.2], "Si67": [8.49, 9.26, 9.34], "Si74": [6.94, 5.71, 10.03], "Si80": [7.75, 0.17, 2.4], "Si83": [3.36, 10.07, 8.61], "Si88": [5.26, 6.63, 0.96], "Si94": [3.07, 7.28, 9.96], "Si108": [6.57, 8.82, 0.95], "Zr112": [5.55, 8.31, 8.62]}}, {"charge": "−1", "unpaired_electrons": 1, "carriers": "some trapped elsewhere in the film", "lowest_of_the_charges_tried_at_fermi_levels": "above 2.64 eV", "formation_energy_in_r2scan_ev": 3.07, "correction_included_in_hse06_ev": 0.0, "bonds_of_the_added_Zr": "N at 2.00, N at 2.01, N at 2.03, N at 2.05, N at 2.37 Å", "atoms_with_most_spin": [{"atom": "Si108", "spin": 0.45, "from_the_added_atom_angstrom": 2.8, "bonds": "N at 1.75, N at 1.76, N at 1.77, N at 2.14 Å"}, {"atom": "Zr112", "spin": 0.13}], "unpaired_electrons_tried_in_either_method": [1], "starts": {"HSE06": 2, "r²SCAN": 10}, "largest_force_ev_per_angstrom": 0.014, "relaxed_positions_of_atoms_that_moved_over_0.15_angstrom": {"N2": [3.79, 8.76, 9.59], "N18": [9.42, -0.03, 9.63], "N23": [1.92, 7.67, 0.58], "N24": [8.14, 9.77, 3.33], "N38": [7.12, 9.69, 8.48], "N39": [6.34, 5.25, 1.06], "N41": [6.0, 7.17, 7.25], "N44": [8.38, 3.31, 5.46], "N45": [6.38, 7.12, 10.2], "N51": [7.41, 1.73, 3.25], "N53": [7.77, 5.6, 6.73], "N58": [7.61, 1.34, 7.72], "Si67": [8.51, 9.24, 9.33], "Si80": [7.74, 0.2, 2.47], "Si83": [3.36, 10.06, 8.59], "Si88": [5.32, 6.61, 0.88], "Si94": [3.07, 7.26, 9.95], "Si108": [6.42, 8.99, 0.78], "Zr112": [5.62, 8.39, 8.78]}}]}